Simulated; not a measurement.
{"material": "amorphous SiO₂/largely crystalline HfO₂ with an oxide layer of 50% Mg and 50% Ti", "family": "dipole layers between amorphous silica and largely crystalline hafnia", "design": {"dopant": "Mg", "codopant": "Ti", "share": 50}, "added_cations_1e14_per_cm2": {"Mg": 3.63, "Ti": 3.63}, "method": "Learned potentials made this structure. NEP89 quenched the two films, and PET-MAD relaxed them, and then, with every mass set to 25 u, melted the middle of the stack at 5000 K, held it at 3200 K for 4.5 ps, cooled it to 1400 K in 9 ps and then to 100 K, and relaxed it. r²SCAN at 500 eV (PAW, Γ point, dipole correction) then relaxed it for up to 12 steps, towards 0.12 eV/Å. Atoms tagged 0 stayed where the potentials put them, and those tagged 2 moved as one body. The undoped stacks' and crystalline oxides' values were calculated beforehand in the DFT code, with the same PAW files. A threshold shift is the vacuum step of a blank, which is the same stack with a layer of HfO₂, less this stack's.", "check_against_measurements": "This method missed its check: for six elements, differences between mean shifts were 0.32 V off, where 0.25 was allowed and predicting no change gives 0.44. That supports a large change's direction, and not its size. The other quantities are unchecked. Measured with Ti alone, in other stacks: about +0.25 V for 1 nm of its oxide (Maeng et al., Applied Physics Letters 96, 082905, 2010).", "limits": "There is no silicon channel, gate metal or fixed charge, and the layer was put at the interface by hand. The potentials have no explicit long-range electrostatics. PET-MAD's energies favour large dipoles more than r²SCAN's do, so it probably exaggerates differences between layers. The slab's free faces can set its gap. The melt's height is fixed by an assumed volume for each oxide, which the added thickness mostly repeats.", "note": "This is one small glass. Its step scatters from glass to glass by 0.6 to 1.2 V, depending on the layer, so only the mean of many is a prediction. A state's shares are as the DFT code divides it among the atoms, and another division would give other shares.", "zero_of_the_shifts": "The blank only adds HfO₂ to HfO₂, which should shift nothing, yet its vacuum step lies 0.26 ± 0.05 V from that of the stack with no layer, for an unknown cause. So the zero of these shifts is unsure by about that much, and those from the blank were mostly more negative than the measured ones. This layer's mean shift is negative from the blank and positive from the stack with no layer, so the calculation doesn't show which way it moves a threshold.", "threshold_shift_of_all_cells_V": {"mean": -0.203, "standard_error": 0.084, "cells": 128, "mean_from_the_stack_with_no_layer": 0.062}, "r2SCAN": {"vacuum_step_hafnia_less_silica_eV": -0.007, "slab_gap_eV": 2.347, "highest_filled_state_shares": {"O": 0.95, "Si": 0.01, "Hf": 0.03, "Ti": 0.0, "Mg": 0.01}, "lowest_empty_state_shares": {"O": 0.21, "Si": 0.03, "Hf": 0.01, "Ti": 0.75, "Mg": 0.0}, "threshold_shift_V": -1.512, "largest_force_left_eV_per_angstrom": 0.078, "dopants": {"Mg": {"effective_coordination_number": 3.84, "oxygen_bond_angstrom": 2.014, "share_of_its_oxygens_on_Si": 0.4, "share_of_its_oxygens_on_Hf": 0.53}, "Ti": {"effective_coordination_number": 4.14, "oxygen_bond_angstrom": 1.865, "share_of_its_oxygens_on_Si": 0.44, "share_of_its_oxygens_on_Hf": 0.44}}, "Si_O_Si_bridges": 42, "oxygens_on_one_Si": 12, "O_O_bonds": 0}, "structure_from_the_learned_potentials": {"cell_angstrom": [10.5, 10.5, 29.0], "elements": "O Si O Si O O O Si O O Si Si O O Si Si O Si O Si O O O O O O Si O O Si Si O Si O O O O O O O O O Si O Si Si Si Si O O O O O O O O Si Si O O O O Si Si O O Si O O O O Si O O Hf O Hf O O O O O O O Hf Hf O Hf O O O O O O O O O O O Hf O Hf O O O Hf Hf O Hf O Hf O O O O Hf O O O O O Hf Hf Hf O Hf O Hf O O O O O Hf Hf O Hf Hf Hf O Hf O Hf O O Ti Ti O O O Ti Mg Mg Mg O O O O O O O Ti Mg O", "tags": "10011010111001110001011000111001110010000001100101111000100010110011111012112111111111122212211122222221211122212221212122211111222121122221112211111111111111111111", "positions_angstrom": [[6.208, 0.759, 12.362], [8.084, 5.656, 6.785], [2.458, 1.23, 7.981], [1.588, 1.12, 13.964], [4.271, 6.504, 10.125], [4.621, 7.228, 5.69], [2.362, 2.973, 10.086], [8.967, 0.831, 7.369], [1.819, 6.988, 10.903], [5.496, 9.438, 14.026], [2.41, 1.712, 11.13], [7.81, 8.662, 6.987], [7.625, 8.585, 8.62], [6.237, 5.553, 11.827], [3.281, 6.545, 11.42], [6.536, 9.134, 9.612], [8.011, 5.58, 8.414], [2.859, 3.557, 5.952], [8.404, 7.239, 6.458], [7.493, 6.571, 12.084], [5.014, 1.647, 7.428], [10.012, 8.265, 12.776], [6.862, 2.219, 15.107], [6.356, 9.006, 6.355], [0.539, 3.223, 8.15], [4.599, 8.04, 8.153], [5.387, 1.816, 11.5], [9.309, 4.519, 10.557], [1.496, 2.3, 15.106], [5.016, 5.669, 6.104], [3.93, 6.607, 8.58], [6.545, 9.163, 11.144], [1.222, 7.367, 9.419], [5.29, 3.19, 12.369], [9.648, 1.973, 6.421], [4.716, 5.544, 7.682], [1.418, 0.644, 10.466], [10.43, 6.488, 9.138], [6.643, 5.344, 6.02], [5.637, 10.237, 8.943], [2.336, 6.854, 8.338], [2.965, 3.714, 7.564], [6.07, 1.26, 8.575], [3.545, 5.09, 12.082], [6.641, 9.716, 12.814], [10.417, 3.417, 6.631], [4.815, 8.59, 6.624], [9.715, 9.816, 12.684], [9.85, 0.458, 8.664], [9.676, 10.109, 11.07], [4.793, 3.784, 16.131], [0.196, 0.333, 13.509], [3.856, 7.661, 12.444], [3.967, 4.629, 5.357], [7.546, 1.38, 7.928], [0.984, 8.976, 9.229], [6.377, 3.105, 16.327], [3.644, 0.997, 6.839], [3.87, 9.921, 6.409], [9.304, 4.615, 6.4], [3.926, 1.181, 11.196], [1.226, 3.705, 5.648], [9.008, 5.811, 9.708], [5.063, 4.764, 12.624], [8.76, 9.914, 6.582], [3.258, 1.998, 5.592], [0.222, 10.28, 9.841], [8.192, 10.145, 13.264], [6.02, 2.066, 9.988], [5.094, 5.56, 14.085], [4.006, 7.522, 15.308], [2.073, 2.758, 8.516], [8.182, 7.958, 16.942], [3.23, 9.077, 21.821], [6.54, 1.392, 19.4], [8.549, 7.8, 20.009], [1.478, 7.963, 22.106], [10.051, 1.865, 18.505], [9.25, 5.2, 19.142], [4.725, 7.779, 19.877], [1.451, 2.413, 20.112], [5.227, 9.021, 17.456], [1.945, 2.032, 12.629], [0.073, 6.837, 17.541], [3.26, 1.757, 19.237], [3.378, 6.002, 19.591], [4.692, 0.168, 19.484], [10.229, 0.05, 23.209], [8.477, 4.147, 23.635], [4.976, 4.147, 23.643], [1.819, 7.864, 19.908], [8.48, 1.342, 23.584], [1.481, 9.401, 23.633], [5.055, 5.024, 19.805], [2.403, 3.21, 17.994], [8.619, 5.919, 12.988], [10.228, 9.077, 21.82], [8.477, 9.399, 23.635], [4.978, 6.59, 23.586], [3.23, 5.297, 23.211], [10.225, 1.3, 21.625], [3.23, 0.046, 23.212], [1.475, 6.591, 23.578], [10.267, 4.093, 16.918], [1.474, 1.343, 23.582], [0.363, 4.09, 15.026], [10.408, 7.064, 19.474], [2.379, 5.033, 15.499], [6.729, 0.048, 23.212], [3.231, 3.827, 21.82], [8.477, 2.712, 22.109], [1.436, 5.325, 19.602], [6.724, 3.828, 21.822], [3.23, 1.3, 21.629], [4.979, 9.398, 23.639], [8.695, 5.725, 17.173], [6.723, 6.551, 21.63], [10.268, 9.293, 18.485], [6.726, 9.079, 21.819], [0.369, 8.035, 15.301], [10.228, 6.55, 21.625], [8.477, 7.963, 22.109], [6.727, 5.296, 23.213], [0.105, 0.449, 19.586], [3.445, 6.254, 17.565], [3.919, 9.851, 15.99], [9.487, 5.779, 15.307], [3.527, 9.158, 18.969], [1.481, 4.149, 23.635], [3.23, 6.55, 21.628], [4.982, 1.341, 23.588], [4.91, 2.563, 20.06], [8.48, 6.588, 23.579], [0.517, 3.692, 18.731], [7.008, 4.956, 19.875], [10.229, 3.825, 21.82], [4.978, 7.96, 22.11], [1.48, 2.712, 22.108], [10.229, 5.297, 23.208], [7.821, 2.997, 19.924], [6.902, 8.396, 18.488], [6.976, 6.3, 18.412], [4.977, 2.71, 22.112], [6.727, 1.302, 21.628], [7.516, 10.195, 19.062], [4.999, 7.585, 13.823], [9.782, 8.964, 16.662], [6.244, 2.195, 17.661], [0.645, 5.409, 13.411], [7.339, 4.371, 16.666], [3.997, 5.508, 15.926], [9.585, 4.302, 12.406], [3.088, 2.655, 16.276], [8.582, 1.429, 14.746], [9.285, 10.443, 15.958], [9.606, 3.048, 13.935], [2.052, 0.071, 19.37], [3.66, 0.964, 17.096], [6.86, 7.811, 13.001], [2.734, 0.108, 14.474], [8.127, 6.912, 10.621], [10.158, 6.83, 13.963], [1.776, 7.223, 16.563], [2.588, 8.947, 17.124]]}, "structure_after_r2SCAN": {"cell_angstrom": [10.5, 10.5, 29.0], "elements": "O Si O Si O O O Si O O Si Si O O Si Si O Si O Si O O O O O O Si O O Si Si O Si O O O O O O O O O Si O Si Si Si Si O O O O O O O O Si Si O O O O Si Si O O Si O O O O Si O O Hf O Hf O O O O O O O Hf Hf O Hf O O O O O O O O O O O Hf O Hf O O O Hf Hf O Hf O Hf O O O O Hf O O O O O Hf Hf Hf O Hf O Hf O O O O O Hf Hf O Hf Hf Hf O Hf O Hf O O Ti Ti O O O Ti Mg Mg Mg O O O O O O O Ti Mg O", "tags": "10011010111001110001011000111001110010000001100101111000100010110011111012112111111111122212211122222221211122212221212122211111222121122221112211111111111111111111", "positions_angstrom": [[6.176, 0.538, 12.282], [8.084, 5.656, 6.785], [2.458, 1.23, 7.981], [1.64, 0.829, 13.924], [4.286, 6.5, 10.116], [4.621, 7.228, 5.69], [2.365, 2.924, 10.093], [8.967, 0.831, 7.369], [1.834, 6.928, 10.888], [5.516, 9.212, 14.002], [2.417, 1.628, 11.108], [7.81, 8.662, 6.987], [7.625, 8.585, 8.62], [6.259, 5.358, 11.732], [3.286, 6.439, 11.406], [6.436, 9.034, 9.568], [8.011, 5.58, 8.414], [2.859, 3.557, 5.952], [8.404, 7.239, 6.458], [7.513, 6.37, 12.056], [5.014, 1.647, 7.428], [9.986, 8.017, 12.73], [6.881, 1.828, 15.026], [6.356, 9.006, 6.355], [0.539, 3.223, 8.15], [4.599, 8.04, 8.153], [5.377, 1.649, 11.471], [9.351, 4.418, 10.47], [1.505, 1.97, 15.095], [5.016, 5.669, 6.104], [3.93, 6.607, 8.58], [6.394, 8.925, 11.1], [1.222, 7.362, 9.428], [5.26, 2.995, 12.371], [9.648, 1.973, 6.421], [4.716, 5.544, 7.682], [1.347, 0.647, 10.449], [10.43, 6.488, 9.138], [6.643, 5.344, 6.02], [5.637, 10.237, 8.943], [2.336, 6.854, 8.338], [2.965, 3.714, 7.564], [6.07, 1.26, 8.575], [3.576, 4.943, 11.963], [6.626, 9.498, 12.762], [10.417, 3.417, 6.631], [4.815, 8.59, 6.624], [9.715, 9.572, 12.637], [9.85, 0.458, 8.664], [9.655, 9.938, 11.037], [4.839, 3.438, 16.031], [0.249, 0.065, 13.429], [3.836, 7.491, 12.493], [3.967, 4.629, 5.357], [7.546, 1.38, 7.928], [0.984, 8.976, 9.229], [6.42, 2.746, 16.233], [3.644, 0.997, 6.839], [3.87, 9.921, 6.409], [9.304, 4.615, 6.4], [3.919, 1.054, 11.072], [1.226, 3.705, 5.648], [9.037, 5.752, 9.698], [5.08, 4.584, 12.535], [8.76, 9.914, 6.582], [3.258, 1.998, 5.592], [0.186, 10.246, 9.839], [8.186, 9.932, 13.187], [6.042, 2.031, 9.999], [5.136, 5.315, 14.011], [4.068, 7.207, 15.29], [2.073, 2.758, 8.516], [8.24, 7.583, 16.883], [3.286, 8.644, 21.742], [6.598, 0.994, 19.311], [8.602, 7.371, 19.918], [1.534, 7.529, 22.027], [10.119, 1.452, 18.394], [9.314, 4.782, 19.042], [4.798, 7.368, 19.799], [1.486, 1.997, 20.025], [5.293, 8.668, 17.375], [2.024, 1.828, 12.646], [0.134, 6.454, 17.464], [3.318, 1.357, 19.171], [3.411, 5.589, 19.521], [4.749, -0.229, 19.407], [10.285, -0.384, 23.13], [8.533, 3.714, 23.556], [5.032, 3.713, 23.564], [1.895, 7.442, 19.818], [8.536, 0.908, 23.505], [1.536, 8.968, 23.554], [5.102, 4.624, 19.719], [2.468, 2.864, 17.946], [8.608, 5.653, 12.948], [10.284, 8.644, 21.741], [8.533, 8.966, 23.556], [5.034, 6.157, 23.507], [3.286, 4.864, 23.132], [10.281, 0.867, 21.546], [3.286, -0.387, 23.133], [1.531, 6.158, 23.499], [10.32, 3.726, 16.82], [1.53, 0.909, 23.503], [0.407, 3.78, 14.925], [10.475, 6.638, 19.401], [2.434, 4.703, 15.395], [6.784, -0.386, 23.132], [3.287, 3.394, 21.741], [8.532, 2.278, 22.03], [1.471, 4.92, 19.528], [6.78, 3.395, 21.743], [3.286, 0.867, 21.55], [5.035, 8.965, 23.56], [8.748, 5.339, 17.092], [6.779, 6.118, 21.55], [10.328, 8.916, 18.406], [6.782, 8.646, 21.74], [0.441, 7.686, 15.232], [10.284, 6.116, 21.546], [8.533, 7.529, 22.03], [6.783, 4.863, 23.134], [0.181, 0.065, 19.507], [3.499, 5.883, 17.486], [3.98, 9.538, 15.958], [9.552, 5.443, 15.223], [3.59, 8.754, 18.907], [1.537, 3.716, 23.556], [3.285, 6.117, 21.549], [5.038, 0.908, 23.509], [4.974, 2.157, 19.98], [8.536, 6.155, 23.5], [0.554, 3.288, 18.639], [7.049, 4.556, 19.809], [10.285, 3.392, 21.741], [5.034, 7.527, 22.031], [1.536, 2.278, 22.029], [10.285, 4.864, 23.129], [7.891, 2.584, 19.848], [6.953, 7.991, 18.433], [7.037, 5.887, 18.324], [5.033, 2.277, 22.033], [6.783, 0.869, 21.549], [7.572, 9.793, 18.985], [5.034, 7.353, 13.822], [9.83, 8.602, 16.605], [6.306, 1.87, 17.59], [0.677, 5.136, 13.309], [7.393, 4.016, 16.5], [4.05, 5.161, 15.855], [9.588, 4.062, 12.32], [3.125, 2.308, 16.23], [8.634, 1.114, 14.698], [9.342, 10.072, 15.858], [9.645, 2.755, 13.83], [2.12, -0.333, 19.279], [3.722, 0.635, 17.056], [6.89, 7.605, 12.972], [2.789, -0.184, 14.414], [8.16, 6.811, 10.632], [10.195, 6.542, 13.901], [1.828, 6.877, 16.503], [2.65, 8.596, 17.054]]}, "run_times": ["melt and quench of 2 cells with the learned potential PET-MAD, 64 runs (164 atoms): 3,174 to 5,339 s each on 4 vCPUs (AMD EPYC, Intel Xeon).", "r²SCAN relaxation, 128 runs (164 atoms): 105 to 850 s each on 16 vCPUs (AMD EPYC, Intel Xeon).", "HSE06 single point, 4 runs (164 atoms): 424 to 1,184 s each on 16 vCPUs (AMD EPYC, Intel Xeon)."]}